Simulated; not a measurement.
{"material": "amorphous SiO₂/largely crystalline HfO₂ with an oxide layer of 75% Zr and 25% Ti", "family": "dipole layers between amorphous silica and largely crystalline hafnia", "design": {"dopant": "Zr", "codopant": "Ti", "share": 25}, "added_cations_1e14_per_cm2": {"Ti": 1.81, "Zr": 5.44}, "method": "Learned potentials made this structure. NEP89 quenched the two films, and PET-MAD relaxed them, and then, with every mass set to 25 u, melted the middle of the stack at 5000 K, held it at 3200 K for 4.5 ps, cooled it to 1400 K in 9 ps and then to 100 K, and relaxed it. r²SCAN at 500 eV (PAW, Γ point, dipole correction) then relaxed it for up to 12 steps, towards 0.12 eV/Å. Atoms tagged 0 stayed where the potentials put them, and those tagged 2 moved as one body. The undoped stacks' and crystalline oxides' values were calculated beforehand in the DFT code, with the same PAW files. A threshold shift is the vacuum step of a blank, which is the same stack with a layer of HfO₂, less this stack's.", "check_against_measurements": "This method missed its check: for six elements, differences between mean shifts were 0.32 V off, where 0.25 was allowed and predicting no change gives 0.44. That supports a large change's direction, and not its size. The other quantities are unchecked. Measured with Ti alone, in other stacks: about +0.25 V for 1 nm of its oxide (Maeng et al., Applied Physics Letters 96, 082905, 2010). No measured shift was compared for Zr.", "limits": "There is no silicon channel, gate metal or fixed charge, and the layer was put at the interface by hand. The potentials have no explicit long-range electrostatics. PET-MAD's energies favour large dipoles more than r²SCAN's do, so it probably exaggerates differences between layers. The slab's free faces can set its gap. The melt's height is fixed by an assumed volume for each oxide, which the added thickness mostly repeats.", "note": "This is one small glass. Its step scatters from glass to glass by 0.6 to 1.2 V, depending on the layer, so only the mean of many is a prediction. A state's shares are as the DFT code divides it among the atoms, and another division would give other shares.", "zero_of_the_shifts": "The blank only adds HfO₂ to HfO₂, which should shift nothing, yet its vacuum step lies 0.26 ± 0.05 V from that of the stack with no layer, for an unknown cause. So the zero of these shifts is unsure by about that much, and those from the blank were mostly more negative than the measured ones. This layer's mean shift is negative from the blank and positive from the stack with no layer, so the calculation doesn't show which way it moves a threshold.", "threshold_shift_of_all_cells_V": {"mean": -0.047, "standard_error": 0.061, "cells": 127, "mean_from_the_stack_with_no_layer": 0.218}, "r2SCAN": {"vacuum_step_hafnia_less_silica_eV": -2.446, "slab_gap_eV": 3.528, "highest_filled_state_shares": {"O": 0.96, "Si": 0.03, "Hf": 0.0, "Zr": 0.02, "Ti": 0.0}, "lowest_empty_state_shares": {"O": 0.2, "Si": 0.0, "Hf": 0.02, "Zr": 0.03, "Ti": 0.74}, "threshold_shift_V": 0.766, "largest_force_left_eV_per_angstrom": 0.101, "dopants": {"Ti": {"effective_coordination_number": 3.93, "oxygen_bond_angstrom": 1.854, "share_of_its_oxygens_on_Si": 0.12, "share_of_its_oxygens_on_Hf": 0.5}, "Zr": {"effective_coordination_number": 5.16, "oxygen_bond_angstrom": 2.077, "share_of_its_oxygens_on_Si": 0.45, "share_of_its_oxygens_on_Hf": 0.55}}, "Si_O_Si_bridges": 40, "oxygens_on_one_Si": 16, "O_O_bonds": 0}, "structure_from_the_learned_potentials": {"cell_angstrom": [10.5, 10.5, 29.0], "elements": "O O Si O O Si O Si Si O O O Si O O O O O O O O O O Si O O O O O Si Si O Si Si O O O O Si O O O O Si Si O Si Si Si O O Si Si O Si O O O Si O O O Si O Si O O Si O O O Si O O Hf O O O Hf O Hf O O O O O O Hf O O Hf O O O O O Hf O Hf O Hf O Hf O Hf Hf O Hf Hf Hf O Hf O O Hf O O Hf O Hf O Hf O O O O O O O O Hf Hf O Hf O O O O Hf O Hf O O O Zr Ti Zr O O O Zr O O O O O O O O O Zr O Ti Zr O O O Zr", "tags": "101110010000011110111100011001100101111000100010100000101101001000011010121221211211122112111121122211222212222121212122112212211112111222211212111111111111111111111111", "positions_angstrom": [[6.882, 8.076, 11.478], [4.267, 9.809, 8.654], [1.47, 4.678, 10.528], [5.656, 9.612, 13.544], [2.77, 4.292, 11.497], [1.011, 0.326, 6.606], [6.202, 9.382, 6.733], [8.438, 0.563, 11.724], [4.406, 6.244, 7.075], [1.91, 1.123, 5.505], [3.037, 5.492, 7.466], [6.726, 3.792, 5.045], [10.164, 8.204, 6.494], [0.896, 6.133, 10.04], [9.726, 1.557, 11.525], [1.563, 0.572, 12.571], [8.423, 3.785, 11.167], [7.624, 4.59, 7.464], [2.172, 9.056, 10.018], [8.207, 0.424, 13.31], [6.714, 0.322, 15.67], [2.875, 1.135, 10.03], [8.337, 10.475, 7.724], [10.288, 6.881, 9.035], [7.386, 8.302, 8.772], [1.769, 3.865, 9.164], [8.656, 9.755, 10.796], [5.408, 3.419, 7.327], [9.9, 5.67, 8.029], [1.632, 9.672, 13.369], [5.565, 8.479, 12.384], [10.489, 1.35, 7.312], [3.357, 1.663, 6.032], [3.046, 8.295, 11.129], [8.288, 2.269, 6.392], [0.463, 3.821, 11.542], [4.467, 9.054, 11.313], [0.855, 8.009, 16.015], [7.982, 8.348, 10.316], [9.252, 4.658, 5.542], [2.946, 2.609, 7.312], [0.332, 9.541, 5.88], [4.155, 1.482, 12.85], [2.288, 4.052, 7.641], [7.985, 3.82, 6.073], [8.599, 2.178, 9.028], [7.636, 2.735, 10.222], [4.647, 9.438, 7.112], [2.801, 10.28, 9.164], [0.233, 6.815, 5.858], [1.908, 10.267, 7.83], [6.268, 4.406, 8.316], [8.918, 1.454, 7.63], [4.84, 5.424, 5.709], [10.064, 8.674, 15.263], [10.433, 8.205, 8.108], [2.226, 8.402, 12.538], [6.386, 3.632, 9.704], [7.622, 9.087, 7.387], [9.162, 7.238, 10.173], [4.16, 0.255, 6.259], [5.475, 5.844, 8.284], [9.599, 3.102, 12.057], [4.175, 7.852, 6.865], [10.364, 5.351, 6.497], [8.543, 8.26, 6.334], [1.026, 4.237, 6.64], [2.245, 2.519, 16.485], [3.57, 6.268, 18.904], [4.233, 2.712, 5.115], [7.177, 1.435, 11.075], [5.255, 3.833, 5.73], [5.757, 4.328, 20.298], [6.82, 0.766, 23.894], [7.089, 2.578, 19.836], [6.823, 4.265, 23.904], [1.568, 0.764, 23.895], [9.498, 10.13, 15.874], [2.864, 9.506, 23.526], [8.208, 7.747, 19.917], [7.183, 6.097, 19.899], [9.59, 2.513, 22.135], [0.258, 2.464, 18.49], [4.547, 4.39, 13.536], [5.842, 0.746, 20.284], [9.261, 7.765, 23.947], [6.868, 6.012, 21.943], [4.555, 0.717, 18.567], [6.148, 5.86, 18.13], [6.865, 9.515, 21.937], [1.818, 5.938, 19.857], [3.482, 2.483, 15.391], [0.931, 9.818, 18.077], [5.633, 7.621, 20.171], [6.869, 2.522, 21.941], [3.453, 9.234, 18.704], [10.022, 4.318, 18.172], [1.616, 6.01, 21.943], [2.867, 2.509, 23.528], [6.82, 7.767, 23.896], [7.424, 9.658, 19.795], [6.507, 4.864, 15.505], [8.116, 9.512, 23.521], [4.336, 9.508, 22.135], [0.202, 0.763, 22.421], [8.117, 2.511, 23.525], [8.297, 4.243, 19.438], [8.117, 6.012, 23.528], [2.865, 6.007, 23.53], [0.202, 7.762, 22.422], [4.01, 7.759, 23.953], [7.525, 9.299, 16.499], [4.015, 4.258, 23.955], [8.632, 9.631, 18.127], [5.451, 7.76, 22.425], [1.007, 7.769, 20.261], [4.339, 6.01, 22.142], [9.919, 0.751, 17.672], [1.568, 7.759, 23.898], [0.205, 4.263, 22.425], [6.24, 7.738, 16.557], [1.78, 9.633, 19.871], [9.261, 0.76, 23.946], [9.588, 9.514, 22.129], [8.648, 7.83, 15.448], [4.009, 0.754, 23.948], [1.619, 2.519, 21.941], [3.369, 7.646, 16.67], [8.346, 1.081, 19.52], [3.075, 0.869, 19.956], [4.857, 7.732, 18.175], [5.456, 4.262, 22.429], [1.351, 1.157, 16.435], [1.753, 2.436, 19.843], [4.127, 0.158, 16.63], [4.341, 2.512, 22.141], [1.615, 9.51, 21.939], [9.264, 4.261, 23.948], [5.45, 0.76, 22.423], [0.9, 5.826, 18.059], [2.188, 5.971, 16.283], [1.572, 4.262, 23.903], [0.154, 9.141, 13.821], [9.589, 6.012, 22.139], [2.701, 2.002, 11.783], [7.277, 6.115, 16.403], [2.374, 9.489, 16.602], [2.978, 4.102, 19.982], [1.373, 3.917, 16.464], [5.663, 2.524, 18.36], [4.812, 0.6, 14.584], [0.543, 0.714, 20.349], [3.956, 4.83, 16.598], [8.88, 2.143, 16.63], [9.198, 3.07, 13.621], [0.438, 4.364, 20.199], [6.079, 2.396, 14.644], [3.281, 6.732, 10.954], [5.015, 7.136, 13.097], [6.05, 9.612, 18.284], [4.436, 4.297, 18.59], [2.708, 9.914, 14.6], [4.937, 3.817, 15.095], [8.071, 1.805, 14.79], [3.057, 2.493, 17.995], [2.226, 5.959, 14.367], [8.777, 5.462, 17.103], [3.479, 5.916, 12.81]]}, "structure_after_r2SCAN": {"cell_angstrom": [10.5, 10.5, 29.0], "elements": "O O Si O O Si O Si Si O O O Si O O O O O O O O O O Si O O O O O Si Si O Si Si O O O O Si O O O O Si Si O Si Si Si O O Si Si O Si O O O Si O O O Si O Si O O Si O O O Si O O Hf O O O Hf O Hf O O O O O O Hf O O Hf O O O O O Hf O Hf O Hf O Hf O Hf Hf O Hf Hf Hf O Hf O O Hf O O Hf O Hf O Hf O O O O O O O O Hf Hf O Hf O O O O Hf O Hf O O O Zr Ti Zr O O O Zr O O O O O O O O O Zr O Ti Zr O O O Zr", "tags": "101110010000011110111100011001100101111000100010100000101101001000011010121221211211122112111121122211222212222121212122112212211112111222211212111111111111111111111111", "positions_angstrom": [[7.05, 8.084, 11.479], [4.267, 9.809, 8.654], [1.519, 4.73, 10.497], [5.884, 9.606, 13.465], [2.803, 4.254, 11.479], [1.011, 0.326, 6.606], [6.202, 9.382, 6.733], [8.628, 0.589, 11.653], [4.406, 6.244, 7.075], [1.91, 1.123, 5.505], [3.037, 5.492, 7.466], [6.726, 3.792, 5.045], [10.164, 8.204, 6.494], [0.992, 6.199, 9.98], [9.873, 1.649, 11.43], [1.773, 0.464, 12.517], [8.402, 3.787, 11.174], [7.624, 4.59, 7.464], [2.261, 9.034, 10.041], [8.524, 0.408, 13.25], [7.105, 0.266, 15.582], [2.918, 1.14, 9.993], [8.337, 10.475, 7.724], [10.288, 6.881, 9.035], [7.386, 8.302, 8.772], [1.782, 3.866, 9.164], [8.794, 9.789, 10.7], [5.408, 3.419, 7.327], [9.9, 5.67, 8.029], [1.926, 9.556, 13.289], [5.722, 8.469, 12.328], [10.489, 1.35, 7.312], [3.357, 1.663, 6.032], [3.248, 8.23, 11.022], [8.288, 2.269, 6.392], [0.425, 4.048, 11.501], [4.644, 9.027, 11.229], [1.308, 7.908, 15.94], [8.073, 8.382, 10.275], [9.252, 4.658, 5.542], [2.946, 2.609, 7.312], [0.332, 9.541, 5.88], [4.357, 1.443, 12.764], [2.288, 4.052, 7.641], [7.985, 3.82, 6.073], [8.599, 2.178, 9.028], [7.64, 2.726, 10.223], [4.647, 9.438, 7.112], [2.807, 10.272, 9.153], [0.233, 6.815, 5.858], [1.908, 10.267, 7.83], [6.268, 4.406, 8.316], [8.918, 1.454, 7.63], [4.84, 5.424, 5.709], [10.489, 8.519, 15.194], [10.433, 8.205, 8.108], [2.519, 8.267, 12.486], [6.381, 3.607, 9.698], [7.622, 9.087, 7.387], [9.198, 7.225, 10.181], [4.16, 0.255, 6.259], [5.475, 5.844, 8.284], [9.666, 3.184, 11.99], [4.175, 7.852, 6.865], [10.364, 5.351, 6.497], [8.543, 8.26, 6.334], [1.026, 4.237, 6.64], [2.688, 2.456, 16.399], [4.208, 6.204, 18.852], [4.233, 2.712, 5.115], [7.286, 1.41, 11.108], [5.255, 3.833, 5.73], [6.418, 4.241, 20.18], [7.566, 0.691, 23.777], [7.718, 2.467, 19.696], [7.569, 4.191, 23.787], [2.314, 0.689, 23.778], [9.952, 9.985, 15.78], [3.61, 9.432, 23.409], [8.881, 7.607, 19.764], [7.836, 5.977, 19.747], [10.336, 2.439, 22.018], [0.766, 2.367, 18.42], [4.897, 4.376, 13.354], [6.474, 0.655, 20.156], [10.007, 7.691, 23.83], [7.614, 5.938, 21.825], [5.141, 0.635, 18.425], [6.731, 5.77, 18.008], [7.611, 9.441, 21.82], [2.444, 5.859, 19.746], [3.865, 2.481, 15.253], [1.465, 9.734, 18.0], [6.348, 7.626, 20.028], [7.615, 2.448, 21.823], [4.039, 9.14, 18.601], [10.636, 4.235, 18.006], [2.362, 5.935, 21.825], [3.613, 2.435, 23.411], [7.566, 7.692, 23.779], [7.976, 9.472, 19.656], [6.944, 4.851, 15.328], [8.862, 9.438, 23.404], [5.082, 9.434, 22.018], [0.948, 0.689, 22.304], [8.863, 2.437, 23.408], [8.926, 4.14, 19.318], [8.863, 5.938, 23.41], [3.611, 5.933, 23.413], [0.948, 7.688, 22.304], [4.756, 7.685, 23.836], [7.967, 9.24, 16.367], [4.761, 4.184, 23.837], [9.123, 9.501, 17.987], [6.197, 7.686, 22.308], [1.654, 7.692, 20.176], [5.085, 5.936, 22.025], [10.401, 0.662, 17.578], [2.314, 7.685, 23.78], [0.951, 4.188, 22.308], [6.73, 7.637, 16.418], [2.398, 9.564, 19.749], [10.007, 0.686, 23.829], [10.334, 9.439, 22.012], [9.087, 7.664, 15.388], [4.755, 0.68, 23.831], [2.365, 2.445, 21.824], [3.857, 7.57, 16.578], [8.956, 0.954, 19.382], [3.7, 0.807, 19.81], [5.416, 7.649, 18.042], [6.202, 4.188, 22.312], [1.8, 1.095, 16.351], [2.348, 2.373, 19.701], [4.549, 0.114, 16.507], [5.087, 2.438, 22.024], [2.361, 9.436, 21.822], [10.01, 4.186, 23.831], [6.196, 0.686, 22.306], [1.463, 5.797, 17.976], [2.662, 5.928, 16.191], [2.318, 4.188, 23.786], [0.474, 8.953, 13.719], [10.335, 5.938, 22.021], [2.859, 1.956, 11.761], [7.826, 6.035, 16.235], [2.839, 9.396, 16.494], [3.628, 4.024, 19.857], [1.788, 3.846, 16.424], [6.239, 2.44, 18.241], [5.139, 0.622, 14.486], [1.207, 0.653, 20.257], [4.435, 4.789, 16.499], [9.332, 2.008, 16.539], [9.382, 3.116, 13.576], [1.114, 4.269, 20.089], [6.404, 2.364, 14.54], [3.505, 6.67, 10.806], [5.175, 7.13, 13.044], [6.584, 9.536, 18.117], [5.05, 4.225, 18.463], [3.011, 9.83, 14.504], [5.328, 3.848, 14.927], [8.401, 1.771, 14.736], [3.567, 2.446, 17.858], [2.541, 5.835, 14.296], [9.297, 5.278, 16.932], [3.707, 5.857, 12.675]]}, "run_times": ["melt and quench of 2 cells with the learned potential PET-MAD, 64 runs (168 atoms): 2,771 to 4,837 s each on 4 vCPUs (AMD EPYC, Intel Xeon).", "r²SCAN relaxation, 128 runs (168 atoms): 106 to 725 s each on 16 vCPUs (AMD EPYC, Intel Xeon).", "HSE06 single point, 4 runs (168 atoms): 511 to 561 s each on 16 vCPUs (AMD EPYC)."]}